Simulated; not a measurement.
{"formula": "Ca2IrZn3Ga4", "space_group": "P-4m2", "property": "electric field gradients and quadrupole couplings", "method": {"name": "r²SCAN", "program": "dft", "known_error": "These runs use's own PAW data, which differ from the ground state's."}, "notes": ["The gradients are for atoms at rest. Vzz is the tensor's principal value of largest size. A coupling is the size of eQVzz/h, for the isotope's tabulated quadrupole moment Q (Stone, IAEA, INDC(NDS)-0833, 2021). A site's number counts its element's sites in the structure's order.", "Spin–orbit coupling is left out, which can move the gradients at and beside Ir. In our tests it moved some heavy elements' by next to nothing, and Bi's in Bi₂Se₃ by over half."], "structure": {"cell": {"a": 4.159, "c": 10.69}, "sites": [["Ca", "2g", 0, 0.5, 0.2467], ["Ir", "1a", 0, 0, 0], ["Zn", "1b", 0.5, 0.5, 0], ["Zn", "2g", 0, 0.5, 0.6389], ["Ga", "1c", 0.5, 0.5, 0.5], ["Ga", "1d", 0, 0, 0.5], ["Ga", "2g", 0, 0.5, 0.8703]], "relaxed_in": "r²SCAN", "starting_structure": "a calculated one from the Alexandria database"}, "values": {"sites": {"Ca": {"Vzz_1e21_V_per_m2": -0.61, "asymmetry": 0.25, "isotope": "43Ca", "quadrupole_coupling_size_MHz": 0.598, "highest_NQR_line_MHz": 0.127}, "Ir": {"Vzz_1e21_V_per_m2": -13.0, "asymmetry": 0.0, "Vzz_axis": "along c", "isotope": "191Ir", "quadrupole_coupling_size_MHz": 256, "highest_NQR_line_MHz": 128}, "Zn1": {"Vzz_1e21_V_per_m2": 2.98, "asymmetry": 0.0, "isotope": "67Zn", "quadrupole_coupling_size_MHz": 8.79, "highest_NQR_line_MHz": 2.64}, "Zn2": {"Vzz_1e21_V_per_m2": -1.04, "asymmetry": 0.7, "isotope": "67Zn", "quadrupole_coupling_size_MHz": 3.08, "highest_NQR_line_MHz": 0.855}, "Ga1": {"Vzz_1e21_V_per_m2": -5.06, "asymmetry": 0.0, "isotope": "69Ga", "quadrupole_coupling_size_MHz": 20.9, "highest_NQR_line_MHz": 10.5}, "Ga2": {"Vzz_1e21_V_per_m2": -5.24, "asymmetry": 0.0, "isotope": "69Ga", "quadrupole_coupling_size_MHz": 21.7, "highest_NQR_line_MHz": 10.8}, "Ga3": {"Vzz_1e21_V_per_m2": 5.55, "asymmetry": 0.79, "isotope": "69Ga", "quadrupole_coupling_size_MHz": 23.0, "highest_NQR_line_MHz": 12.6}}}, "ground_state": {"method": "r²SCAN", "program": "dft", "energy_above_hull_meV_per_atom": 65, "magnetic_order": "none"}, "notes_on_the_results": {"notes": ["By Löwdin's projections in the DFT code, Ir's d orbitals hold 8.19 electrons, and dxy + dx²−y² − (dxz + dyz)/2 − dz² is −0.12, with z along the axis of Vzz. These counts move charge from anions to cations, so they compare only between sites with like neighbours, and to about 0.03 electron. A positive imbalance makes Vzz more positive, but uneven p orbitals, which aren't counted, often outweigh it.", "The gradient at Ir is less sure than the known error says.", "At Ca, Zn1, Zn2, Ga1, Ga2 and Ga3, a coarser mesh of k-points may change the gradient by up to a quarter, or by 0.04 × 10²¹ V/m² where it is small."]}, "run_times": {"this_property": ["r²SCAN single point with electric field gradients (10 atoms, 2,250 k-points): 2.7 min on 4 vCPUs (Intel Xeon).", "r²SCAN single point with electric field gradients on a coarser k-mesh as a check (10 atoms, 968 k-points): 51 s on 4 vCPUs (Intel Xeon).", "r²SCAN single point (10 atoms, 486 k-points): 45 s on 4 vCPUs (AMD EPYC).", "Together these used 17 vCPU-minutes."]}}